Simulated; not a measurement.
{"formula": "Sr2EuFeO5", "space_group": "Fmmm", "property": "relaxed structure and formation energy", "method": {"name": "r²SCAN+U (U = 2.5 eV on Fe)", "program": "dft", "known_error": "On oxides and halides with a U in our tests, it missed measured formation enthalpies by 0.03 eV per atom and volumes by 1% on average. Its competing phases and elements may have used any of our builds. Put on one zero, their energies agreed within 0.13 meV per atom in nine of ten, but about one magnetic run in fifty ended in another state."}, "notes": ["A learned potential took the relaxation's first steps, and DFT finished it. No distortion of lower symmetry was looked for, except any that an order of spins or orbitals brings, so the crystal may be unstable against one.", "The hull is built from a list of measured and predicted phases of these elements, in the same method. Most of those were relaxed by a learned potential and then loosely by DFT, which in a few left the potential's cell as it was.", "The energies of the metals with a U, and of O₂, F₂ and Cl₂, each have a shift that is fitted to measured formation enthalpies.", "A label such as Sr1 counts that element's sites, in the structure's order.", "Our list of phases has no other structure of this formula, so none was compared.", "The relaxed crystal is itself among the listed phases, one from the Materials Project.", "r²SCAN puts Eu's filled 4f levels too high, which narrows the gap of a compound of divalent Eu or closes it, and its volume can be 5% too small. It also binds trivalent Eu too weakly, by about 0.6 eV for each Eu atom beyond its usual error, in our test against measurement.", "Its gap is called direct or indirect in the zone of the magnetic cell, which is twice as large as the crystal's primitive cell and folds its bands.", "Beside the open 4f shell of trivalent Ce, Eu or Yb, the gap in r²SCAN+U usually opens at the 4f levels, and was 4 to 8 times too narrow in our tests on five oxides.", "r²SCAN+U can choose the wrong magnetic order, or give one to a crystal that really has none."], "caution": "Some of these results are doubtful; see the notes after them.", "structure": {"cell": {"a": 9.487, "b": 9.523, "c": 11.325}, "sites": [["Sr", "8f", 0.25, 0.25, 0.25], ["Sr", "8g", 0.1709, 0, 0], ["Eu", "8h", 0, 0.3214, 0], ["Fe", "8i", 0, 0, 0.2481], ["O", "8e", 0.25, 0.25, 0], ["O", "16m", 0, 0.1529, 0.1438], ["O", "16n", 0.1432, 0, 0.3584]], "relaxed_in": "r²SCAN+U (U = 2.5 eV on Fe)", "before_relaxation": {"source": "a calculated one from the Alexandria database", "space_group": "Fmmm", "cell": {"a": 9.606, "b": 9.637, "c": 11.469}, "sites": [["Sr", "8f", 0.25, 0.25, 0.25], ["Sr", "8g", 0.1716, 0, 0], ["Eu", "8h", 0, 0.3216, 0], ["Fe", "8i", 0, 0, 0.2484], ["O", "8e", 0.25, 0.25, 0], ["O", "16m", 0, 0.1526, 0.1434], ["O", "16n", 0.1447, 0, 0.3581]]}}, "values": {"formation_energy_eV_per_atom": -2.726, "energy_above_hull_meV_per_atom": 67, "band_gap_eV": 0.19, "gap_is_direct": true, "least_direct_gap_eV": 0.19, "density_g_per_cm3": 6.01, "volume_Å3_per_atom": 14.21, "magnetic_order": "antiferromagnetic", "kind_of_order_is_decided_in_this_method": true, "net_moment_μB_per_formula_unit": 0.0, "dimensions_of_bonding": 3, "is_polar": false, "nearest_neighbours_Å": {"Fe–O": 1.85, "Eu–O": 2.29, "Sr–O": 2.38}, "neighbours": {"Sr1": "10 O (4 at 2.82, 2 at 2.83 and 4 at 2.86 Å)", "Sr2": "8 O (2 at 2.38, 2 at 2.50 and 4 at 2.72 Å)", "Eu": "8 O (2 at 2.29, 2 at 2.47 and 4 at 2.70 Å)", "Fe": "4 O (2 at 1.85 and 2 at 1.87 Å) [FeO₄ tetrahedron, angles 95 to 115°]", "O1": "2 Eu at 2.47 Å and 4 Sr (2 at 2.50 and 2 at 2.83 Å)", "O2": "1 Fe at 1.87 Å, 1 Eu at 2.29 Å and 4 Sr (2 at 2.72 and 2 at 2.82 Å)", "O3": "1 Fe at 1.85 Å, 3 Sr (1 at 2.38 and 2 at 2.86 Å) and 2 Eu at 2.70 Å"}, "shortest_distances_of_other_pairs_Å": {"Sr–Sr": 3.24, "Sr–Fe": 3.24, "Eu–Fe": 3.32, "Eu–Eu": 3.4, "Sr–Eu": 3.46}, "lowest_mixture_of_other_formulas": [{"formula": "Sr3Fe2O6", "space_group": "I4/mmm", "share_of_atoms": 0.611, "formation_energy_eV_per_atom": -2.55, "structure_is_from": "the Materials Project"}, {"formula": "Eu2O3", "space_group": "Ia-3", "share_of_atoms": 0.278, "formation_energy_eV_per_atom": -3.226}, {"formula": "SrO", "space_group": "Fm-3m", "share_of_atoms": 0.111, "formation_energy_eV_per_atom": -3.05, "structure_is_from": "the Materials Project"}], "energy_above_that_mixture_meV_per_atom": 67}, "notes_on_the_results": {"notes": ["Through its 10 O, Sr1 shares faces with 4 Sr and 4 Eu, edges with 4 Sr and 4 Fe, and corners with 6 Sr and 4 Eu. Through its 8 O, Sr2 shares faces with 5 Sr and 4 Eu, edges with 2 Fe, and corners with 6 Sr and 2 Fe. Through its 8 O, Eu shares faces with 8 Sr and 1 Eu, edges with 2 Fe, and corners with 4 Sr, 2 Eu and 2 Fe. Through its 4 O, Fe shares edges with 6 Sr and 2 Eu, and corners with 2 Sr and 2 Eu.", "The formation energy is relative to fcc Sr (ferromagnetic in r²SCAN, unlike the real metal; the moments lower that metal by about 8 meV per Sr atom), distorted bcc Eu (antiferromagnetic in r²SCAN), Fe's fitted energy and O₂'s fitted energy.", "Its Eu has a moment of about 6 μB, which marks it as trivalent, or nearly so. The real trivalent ion has no moment in its ground state, since its orbital moment, which is left out here, cancels its spin. r²SCAN+U also puts its one empty majority-spin 4f level at or just above the Fermi level, which closes any real gap or makes it far too narrow.", "In its magnetic order, a distortion strains the crystal by up to 0.2% and shifts atoms by up to 0.07 Å, which is averaged out in the structure that is given. Before that averaging, Eu has 8 O at 2.29 to 2.78 Å.", "Occupations of the d shells' natural orbitals, out of 1 for each spin, with U = 2.5 eV on Fe: Fe, majority 1.00, 0.99 × 3, 0.98 and minority 0.27, 0.24, 0.20, 0.15, 0.14.", "The electrons with a U may settle in several states, and this is the lowest that a search found in this cell."]}, "run_times": {"relaxation_and_ground_state": ["The learned potential PET-OMat, first guess at the structure, which DFT may not use (18 atoms): 12 s on 4 vCPUs (AMD EPYC).", "r²SCAN+U single point, 7 runs (18 atoms, spin-polarised): from 25 s (32 k-points) to 34 s (72 k-points, light settings) on 4 vCPUs (Intel Xeon), summing to 3.5 min.", "r²SCAN+U single point, 52 runs (spin-polarised): from 7 s (18 atoms, 72 k-points, light settings) to 11 min (36 atoms, 192 k-points) on 16 vCPUs, summing to 64 min.", "r²SCAN+U search for the lowest filling of the orbitals, 2 runs (18 atoms, spin-polarised, light settings): 6.6 min (12 k-points) and 16 min (16 k-points) on 4 vCPUs (Intel Xeon).", "r²SCAN+U search for the lowest filling of the orbitals (36 atoms, 8 k-points, spin-polarised, light settings): 6.6 min on 16 vCPUs (Intel Xeon).", "r²SCAN+U relaxation, 11 runs (spin-polarised): from 43 s (18 atoms, 144 k-points, 5 steps) to 7.8 min (36 atoms, 90 k-points, 5 steps) on 16 vCPUs, summing to 37 min.", "r²SCAN+U single point, 3 runs (18 atoms, 75 k-points, spin-polarised, light settings): 90 s to 2.8 min each on 4 vCPUs (Intel Xeon), summing to 6.6 min.", "r²SCAN+U single point, 7 runs (36 atoms, 36 k-points, spin-polarised, light settings): 35 s to 2.8 min each on 16 vCPUs, summing to 7.9 min.", "r²SCAN+U single point with band energies, 2 runs (36 atoms, 256 k-points, spin-polarised): 3.6 min (bands at 170 k-points) and 5.3 min (bands at 8 k-points) on 16 vCPUs.", "Together these used 35 vCPU-hours."]}}